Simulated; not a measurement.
{"material": "amorphous SiO₂/largely crystalline HfO₂ with an oxide layer of 75% Ta and 25% Pm", "family": "dipole layers between amorphous silica and largely crystalline hafnia", "design": {"dopant": "Pm", "codopant": "Ta", "share": 75}, "added_cations_1e14_per_cm2": {"Pm": 1.81, "Ta": 5.44}, "method": "Learned potentials made this structure. NEP89 quenched the two films, and PET-MAD relaxed them, and then, with every mass set to 25 u, melted the middle of the stack at 5000 K, held it at 3200 K for 4.5 ps, cooled it to 1400 K in 9 ps and then to 100 K, and relaxed it. r²SCAN in our DFT code at 500 eV (PAW, Γ point, dipole correction) then relaxed it for up to 12 steps, towards 0.12 eV/Å. Atoms tagged 0 stayed where the potentials put them, and those tagged 2 moved as one body. The undoped stacks' and crystalline oxides' values were calculated beforehand in our DFT code, with the same PAW files. A threshold shift is the vacuum step of a blank, which is the same stack with a layer of HfO₂, less this stack's. The learned potential is poor for open 4f shells, so it melted La in place of Pm, and only the DFT relaxation tells the two apart. There Pm is trivalent, with its 4f electrons held in the core, so their levels are left out of the gap.", "check_against_measurements": "This method missed its check: for six elements, differences between mean shifts were 0.32 V off, where 0.25 was allowed and predicting no change gives 0.44. That supports a large change's direction, and not its size. The other quantities are unchecked. No measured shift was compared for Pm.", "limits": "There is no silicon channel, gate metal or fixed charge, and the layer was put at the interface by hand. The potentials have no explicit long-range electrostatics. PET-MAD's energies favour large dipoles more than r²SCAN's do, so it probably exaggerates differences between layers. The slab's free faces can set its gap. The melt's height is fixed by an assumed volume for each oxide, which the added thickness mostly repeats.", "note": "This is one small glass. Its step scatters from glass to glass by 0.6 to 1.2 V, depending on the layer, so only the mean of many is a prediction. A state's shares are as our DFT code divides it among the atoms, and another division would give other shares.", "caution": "Some of these results are doubtful; see the notes after them.", "zero_of_the_shifts": "The blank only adds HfO₂ to HfO₂, which should shift nothing, yet its vacuum step lies 0.26 ± 0.05 V from that of the stack with no layer, for an unknown cause. So the zero of these shifts is unsure by about that much, and those from the blank were mostly more negative than the measured ones. This layer's mean shift is negative from the blank and positive from the stack with no layer, so the calculation doesn't show which way it moves a threshold.", "threshold_shift_of_all_cells_V": {"mean": -0.23, "standard_error": 0.068, "cells": 128, "mean_from_the_stack_with_no_layer": 0.035}, "r2SCAN": {"vacuum_step_hafnia_less_silica_eV": -1.587, "slab_gap_eV": 3.549, "highest_filled_state_shares": {"Si": 0.0, "O": 0.96, "Hf": 0.04, "Pm": 0.0, "Ta": 0.0}, "lowest_empty_state_shares": {"Si": 0.0, "O": 0.35, "Hf": 0.07, "Pm": 0.0, "Ta": 0.57}, "threshold_shift_V": -0.435, "largest_force_left_eV_per_angstrom": 0.093, "dopants": {"Pm": {"effective_coordination_number": 6.4, "oxygen_bond_angstrom": 2.446, "share_of_its_oxygens_on_Si": 0.43, "share_of_its_oxygens_on_Hf": 0.57}, "Ta": {"effective_coordination_number": 4.61, "oxygen_bond_angstrom": 1.916, "share_of_its_oxygens_on_Si": 0.27, "share_of_its_oxygens_on_Hf": 0.69}}, "Si_O_Si_bridges": 42, "oxygens_on_one_Si": 12, "O_O_bonds": 0}, "structure_from_the_learned_potentials": {"cell_angstrom": [10.5, 10.5, 30.0], "elements": "Si O Si O Si O Si Si O O O Si O Si O O O Si O O O O Si O Si O O O O Si O O O O O O Si Si Si Si Si O O O O O Si O O O O O O O O O Si O O O Si Si O O O Si O Si O O Si Si O O Hf Hf O O Hf O Hf O O O O Hf Hf O Hf O Hf O O Hf O O O O O Hf O Hf O O O O Hf O O O O Hf O O Hf O O Hf Hf O O Hf O Hf Hf O Hf O O O Hf O O O Hf O O O O O O Hf Hf O Pm O O Ta O O O Pm Ta Ta O O Ta O O Ta O O O O O O O O Ta O", "tags": "01010000111111011111110110011001001011101000011110000010000101001101001012122112212112211222111221112121111122121111221112221212122122122212122211111111111111111111111111", "positions_angstrom": [[3.743, 9.258, 7.488], [4.914, 4.774, 10.365], [0.996, 9.025, 6.646], [1.772, 10.134, 10.692], [5.669, 6.847, 7.654], [3.729, 0.395, 7.701], [1.188, 6.043, 6.327], [9.689, 3.949, 6.095], [7.901, 9.495, 12.997], [1.441, 7.191, 13.05], [9.024, 3.835, 12.818], [8.704, 1.289, 9.562], [1.22, 7.57, 10.42], [1.416, 3.698, 10.854], [6.398, 7.084, 9.079], [3.494, 5.978, 14.421], [9.378, 8.324, 14.82], [9.05, 5.434, 13.107], [0.197, 4.476, 10.119], [8.893, 0.088, 10.612], [5.417, 5.72, 12.861], [1.13, 2.139, 11.21], [3.985, 4.706, 6.448], [7.449, 1.576, 12.935], [1.576, 0.737, 11.918], [5.349, 4.508, 5.522], [6.988, 3.467, 7.356], [8.628, 2.566, 10.57], [9.256, 0.176, 18.679], [10.188, 5.199, 8.761], [9.614, 4.097, 7.723], [5.699, 6.338, 15.671], [8.946, 6.193, 9.045], [3.477, 3.138, 6.686], [9.742, 6.329, 11.948], [4.702, 2.614, 8.768], [5.992, 5.041, 11.507], [8.165, 9.402, 14.591], [4.151, 3.33, 10.106], [4.295, 1.884, 7.384], [7.992, 2.773, 12.065], [2.595, 9.152, 6.338], [4.532, 5.652, 7.698], [8.241, 4.316, 5.39], [0.747, 9.041, 8.257], [2.616, 3.771, 9.792], [0.427, 7.469, 11.841], [8.04, 8.231, 10.639], [1.653, 9.931, 15.946], [8.18, 1.117, 6.352], [0.695, 7.567, 5.979], [9.844, 1.242, 8.361], [0.072, 10.287, 6.158], [0.232, 5.026, 5.509], [10.176, 8.861, 12.021], [2.716, 5.594, 5.923], [6.854, 4.629, 6.204], [5.634, 1.477, 6.571], [7.288, 1.22, 8.762], [6.576, 3.603, 11.942], [9.772, 1.103, 6.71], [8.706, 9.338, 11.592], [5.046, 8.304, 7.151], [3.22, 8.6, 8.881], [7.338, 5.783, 11.055], [7.747, 6.841, 9.911], [6.85, 6.189, 6.714], [1.739, 8.887, 9.582], [0.929, 5.877, 7.938], [10.278, 2.436, 5.911], [6.154, 5.501, 14.321], [7.044, 1.832, 7.266], [4.006, 8.682, 16.238], [3.149, 2.972, 22.597], [8.332, 1.254, 17.19], [1.9, 6.464, 24.184], [6.004, 4.719, 24.608], [6.74, 10.461, 17.78], [5.52, 1.143, 19.168], [0.754, 4.715, 24.61], [1.901, 2.967, 24.184], [1.373, 2.744, 20.366], [8.399, 2.966, 22.598], [9.807, 6.265, 19.188], [4.582, 6.378, 18.337], [9.812, 8.215, 23.08], [7.151, 2.967, 24.184], [2.968, 1.894, 15.477], [8.17, 2.956, 20.388], [0.756, 8.215, 24.604], [4.563, 8.219, 23.079], [5.678, 9.968, 22.794], [7.243, 4.754, 19.915], [3.72, 6.607, 16.37], [7.07, 1.024, 20.556], [0.756, 1.217, 24.607], [8.398, 6.47, 22.597], [4.384, 1.392, 20.818], [1.55, 6.681, 15.858], [8.297, 9.904, 20.488], [3.197, 4.72, 24.556], [8.262, 6.384, 20.476], [0.426, 6.463, 22.794], [3.887, 4.57, 16.624], [7.394, 8.154, 20.121], [9.635, 1.121, 21.014], [2.534, 3.229, 16.99], [10.316, 8.248, 17.537], [0.428, 2.967, 22.794], [3.147, 9.966, 22.596], [8.323, 3.083, 16.356], [9.813, 4.715, 23.081], [1.595, 4.04, 15.144], [9.842, 8.405, 20.882], [10.032, 3.936, 15.811], [4.348, 4.822, 20.895], [8.448, 1.22, 24.555], [1.899, 9.965, 24.181], [0.422, 1.216, 19.441], [7.037, 2.416, 18.517], [4.343, 7.874, 20.794], [9.813, 1.218, 23.08], [6.005, 1.217, 24.609], [7.149, 6.468, 24.183], [0.546, 4.54, 19.445], [3.198, 8.217, 24.554], [0.603, 7.897, 19.375], [3.197, 1.219, 24.549], [1.363, 9.864, 19.35], [8.445, 4.718, 24.552], [4.563, 4.718, 23.08], [9.191, 5.752, 16.58], [8.448, 8.218, 24.556], [8.397, 9.969, 22.598], [3.358, 3.092, 20.394], [5.677, 2.968, 22.795], [3.148, 6.468, 22.597], [6.006, 8.22, 24.607], [9.625, 2.835, 18.99], [0.424, 9.966, 22.794], [1.79, 4.479, 12.266], [4.565, 1.217, 23.078], [7.151, 9.967, 24.185], [5.677, 6.469, 22.793], [5.166, 2.101, 13.421], [4.273, 10.346, 18.09], [2.562, 4.399, 18.98], [10.225, 7.182, 16.049], [8.441, 0.196, 15.527], [0.66, 4.083, 17.455], [4.397, 2.694, 18.537], [6.154, 4.342, 17.306], [1.844, 5.478, 13.884], [1.511, 0.912, 14.755], [7.723, 5.903, 13.906], [9.604, 4.547, 20.994], [2.501, 9.834, 17.683], [6.805, 8.787, 15.292], [1.913, 1.323, 17.961], [5.592, 9.741, 16.366], [0.18, 1.926, 15.633], [1.683, 6.382, 20.154], [2.776, 0.856, 13.067], [2.451, 7.983, 18.198], [10.222, 5.482, 14.303], [5.365, 0.696, 15.405], [4.227, 2.408, 11.396], [0.459, 0.533, 13.146], [3.665, 6.42, 20.001], [6.033, 3.965, 14.827]]}, "structure_after_r2SCAN": {"cell_angstrom": [10.5, 10.5, 30.0], "elements": "Si O Si O Si O Si Si O O O Si O Si O O O Si O O O O Si O Si O O O O Si O O O O O O Si Si Si Si Si O O O O O Si O O O O O O O O O Si O O O Si Si O O O Si O Si O O Si Si O O Hf Hf O O Hf O Hf O O O O Hf Hf O Hf O Hf O O Hf O O O O O Hf O Hf O O O O Hf O O O O Hf O O Hf O O Hf Hf O O Hf O Hf Hf O Hf O O O Hf O O O Hf O O O O O O Hf Hf O Pm O O Ta O O O Pm Ta Ta O O Ta O O Ta O O O O O O O O Ta O", "tags": "01010000111111011111110110011001001011101000011110000010000101001101001012122112212112211222111221112121111122121111221112221212122122122212122211111111111111111111111111", "positions_angstrom": [[3.743, 9.258, 7.488], [4.963, 4.794, 10.337], [0.996, 9.025, 6.646], [1.772, 10.096, 10.606], [5.669, 6.847, 7.654], [3.729, 0.395, 7.701], [1.188, 6.043, 6.327], [9.689, 3.949, 6.095], [7.994, 9.343, 12.883], [1.522, 7.066, 13.004], [9.104, 3.697, 12.762], [8.716, 1.273, 9.537], [1.279, 7.49, 10.378], [1.458, 3.67, 10.744], [6.398, 7.084, 9.079], [3.63, 5.787, 14.342], [9.607, 8.037, 14.581], [9.152, 5.299, 13.033], [0.201, 4.447, 10.092], [8.982, 0.09, 10.587], [5.525, 5.645, 12.868], [1.194, 2.108, 11.085], [3.985, 4.706, 6.448], [7.455, 1.463, 12.787], [1.628, 0.711, 11.795], [5.349, 4.508, 5.522], [6.988, 3.467, 7.356], [8.663, 2.566, 10.506], [9.532, -0.26, 18.382], [10.188, 5.199, 8.761], [9.614, 4.097, 7.723], [5.872, 6.056, 15.675], [8.946, 6.193, 9.045], [3.477, 3.138, 6.686], [9.791, 6.265, 11.908], [4.702, 2.614, 8.768], [6.048, 5.005, 11.483], [8.405, 9.129, 14.422], [4.166, 3.374, 10.08], [4.295, 1.884, 7.384], [8.024, 2.699, 11.994], [2.595, 9.152, 6.338], [4.532, 5.652, 7.698], [8.241, 4.316, 5.39], [0.747, 9.041, 8.257], [2.649, 3.807, 9.683], [0.502, 7.379, 11.807], [8.124, 8.246, 10.508], [1.87, 9.642, 15.668], [8.18, 1.117, 6.352], [0.695, 7.567, 5.979], [9.844, 1.242, 8.361], [0.072, 10.287, 6.158], [0.232, 5.026, 5.509], [10.278, 8.797, 11.939], [2.716, 5.594, 5.923], [6.854, 4.629, 6.204], [5.634, 1.477, 6.571], [7.288, 1.22, 8.762], [6.63, 3.556, 11.886], [9.772, 1.103, 6.71], [8.814, 9.291, 11.494], [5.046, 8.304, 7.151], [3.22, 8.6, 8.881], [7.371, 5.795, 11.052], [7.752, 6.836, 9.888], [6.85, 6.189, 6.714], [1.741, 8.832, 9.554], [0.929, 5.877, 7.938], [10.278, 2.436, 5.911], [6.286, 5.298, 14.28], [7.044, 1.832, 7.266], [4.18, 8.374, 15.975], [3.5, 2.443, 22.285], [8.689, 0.999, 16.932], [2.251, 5.934, 23.871], [6.354, 4.189, 24.295], [7.0, 10.277, 17.327], [5.866, 0.762, 18.844], [1.104, 4.185, 24.298], [2.252, 2.437, 23.871], [1.657, 2.252, 20.076], [8.749, 2.436, 22.285], [10.178, 5.817, 18.919], [4.844, 5.87, 18.205], [10.163, 7.685, 22.767], [7.501, 2.437, 23.872], [3.22, 1.622, 15.232], [8.476, 2.528, 20.066], [1.107, 7.685, 24.292], [4.914, 7.689, 22.767], [6.028, 9.438, 22.482], [7.573, 4.359, 19.623], [3.867, 6.308, 16.317], [7.417, 0.563, 20.23], [1.106, 0.687, 24.294], [8.748, 5.94, 22.285], [4.715, 0.893, 20.499], [1.653, 6.316, 15.733], [8.639, 9.452, 20.163], [3.547, 4.19, 24.243], [8.61, 5.967, 20.164], [0.777, 5.933, 22.482], [4.013, 4.251, 16.402], [7.731, 7.704, 19.774], [10.007, 0.596, 20.713], [2.694, 2.902, 16.73], [10.504, 7.903, 17.353], [0.779, 2.437, 22.481], [3.498, 9.436, 22.284], [8.474, 2.806, 16.079], [10.164, 4.185, 22.768], [1.705, 3.7, 14.846], [10.164, 7.902, 20.588], [10.176, 3.682, 15.623], [4.695, 4.254, 20.631], [8.798, 0.69, 24.243], [2.25, 9.435, 23.868], [0.72, 0.747, 19.122], [7.341, 2.108, 18.292], [4.701, 7.412, 20.564], [10.164, 0.688, 22.767], [6.356, 0.687, 24.297], [7.5, 5.938, 23.87], [0.868, 4.119, 19.196], [3.548, 7.687, 24.242], [0.948, 7.466, 19.082], [3.548, 0.689, 24.236], [1.692, 9.419, 19.024], [8.795, 4.188, 24.24], [4.914, 4.188, 22.768], [9.31, 5.434, 16.437], [8.799, 7.688, 24.243], [8.748, 9.439, 22.286], [3.643, 2.556, 20.103], [6.028, 2.438, 22.483], [3.499, 5.938, 22.285], [6.357, 7.69, 24.294], [9.917, 2.342, 18.634], [0.775, 9.436, 22.481], [1.881, 4.436, 12.127], [4.916, 0.687, 22.766], [7.502, 9.438, 23.872], [6.027, 5.939, 22.48], [5.255, 1.979, 13.294], [4.59, 9.978, 17.777], [2.856, 3.923, 18.756], [10.338, 6.857, 15.859], [8.773, -0.068, 15.277], [0.892, 3.842, 17.219], [4.74, 2.315, 18.245], [6.251, 3.984, 17.138], [1.977, 5.329, 13.789], [1.676, 0.707, 14.599], [7.843, 5.717, 13.873], [9.919, 4.042, 20.689], [2.814, 9.456, 17.348], [7.107, 8.435, 15.153], [2.274, 0.922, 17.705], [5.795, 9.438, 16.023], [0.403, 1.64, 15.714], [2.031, 5.958, 19.891], [2.868, 0.709, 12.892], [2.73, 7.548, 17.84], [10.357, 5.297, 14.184], [5.516, 0.244, 14.884], [4.208, 2.491, 11.395], [0.525, 0.53, 13.041], [3.988, 5.908, 19.89], [6.13, 3.733, 14.702]]}, "notes_on_the_results": {"known_limit": "Where our DFT code holds a lanthanide's 4f shell in the core, it uses pslibrary's PAW files with an added f projector. That projector was set by agreement with VASP, so a repeat in VASP isn't wholly independent. "}, "run_times": ["melt and quench of 2 cells with the learned potential PET-MAD, 64 runs (170 atoms): 2,063 to 6,745 s each on 4 vCPUs (AMD EPYC, Intel Xeon).", "r²SCAN relaxation in our DFT code, 128 runs (170 atoms): 132 to 729 s each on 16 vCPUs (AMD EPYC, Intel Xeon).", "HSE06 single point in our DFT code, 4 runs (170 atoms): 686 to 1,830 s each on 16 vCPUs (AMD EPYC, Intel Xeon)."]}